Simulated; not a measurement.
{"formula": "Y2Rh2Ir3B4", "space_group": "Fmmm", "property": "plasma frequency and Fermi velocity", "method": {"name": "r²SCAN", "program": "The DFT code and BoltzTraP2 26.3.1", "known_error": "In our tests on 28 metals, its plasma frequencies missed the measured ones by 13% in the median and were mostly too high, most of all in the magnets Fe and FeSn, at 1.7 and 2.6 times the measured."}, "notes": ["BoltzTraP2 interpolated the bands from 240 irreducible k-points. The sums over the Fermi surface are at 300 K, without spin–orbit coupling. The plasma frequency is Drude's, unscreened. All electrons are taken to have one mean free path λ, which isn't calculated. Correlations that make electrons heavier are left out."], "values": {"plasma_frequency_eV": 3.14, "rms_fermi_velocity_1e5_m_per_s": 3.98, "resistivity_times_mean_free_path_1e-16_ohm_m2": 21.7, "lowest_plasma_frequency_eV": 2.7, "highest_plasma_frequency_eV": 3.77, "resistivity_times_mean_free_path_along_best_axis_1e-16_ohm_m2": 15.7, "resistivity_times_mean_free_path_along_worst_axis_1e-16_ohm_m2": 29.0}, "structure": {"cell": {"a": 5.437, "b": 9.741, "c": 11.353}, "sites": [["Y", "8i", 0, 0, 0.3592], ["Rh", "8e", 0.25, 0.25, 0], ["Ir", "4a", 0, 0, 0], ["Ir", "8f", 0.25, 0.25, 0.25], ["B", "16m", 0, 0.1541, 0.1341]], "relaxed_in": "r²SCAN", "starting_structure": "a calculated one from the Open Quantum Materials Database"}, "ground_state": {"method": "r²SCAN", "program": "dft", "energy_above_hull_meV_per_atom": 0, "magnetic_order": "none"}, "notes_on_the_results": {"notes": ["The plasma frequency is 3.77 eV along b, 2.85 along c and 2.70 along a, with a root mean square of 3.14. On their own k-mesh, these sums have 0.33 states per eV and atom at the Fermi level.", "The resistivity times λ is 15.7 × 10⁻¹⁶ Ω m² along b, 24.9 along c and 29.0 along a, with a harmonic mean of 21.7."]}, "run_times": {"this_property": ["r²SCAN single point with band energies, 3 runs (11 atoms, 7×7×7 k-mesh): from 8 s (bands at 99 k-points) to 13 s (bands at 320 k-points) on 16 vCPUs (AMD EPYC), summing to 34 s.", "BoltzTraP2, band interpolation and Boltzmann transport, 2 runs (11 atoms, 6 bands): 5 s (99 irreducible k-points) and 6 s (240 irreducible k-points) on 4 vCPUs (AMD EPYC).", "Together these used 9.8 vCPU-minutes."]}}